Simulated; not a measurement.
{"formula": "Sr2HgUS5", "space_group": "Cmc2_1", "property": "orbital make-up of the electronic states", "method": {"name": "r²SCAN+rVV10, with Löwdin's projections of the states", "program": "our DFT code", "known_error": "In our tests on 61 crystals, our DFT code and VASP agreed within 0.05 eV on a centre and 1 point on a share nine times in ten, but another choice of orbitals often changes a share by 10 to 60% of itself, and typically moves a centre by 0.1 eV, or by 0.3 for an early metal's d and 0.7 for a metal's p."}, "notes": ["Our DFT code projects the states on free atoms' orbitals, made orthogonal by Löwdin's method, and our own script averages over energy, so counts and shares are approximate.", "A shell's centre is the mean energy of the middle 80% of its filled states, over all its element's atoms, and its marks are the means around their 10% and 90% points. Its count includes its share of the bonds, so a formally empty shell has one too.", "In reality the 5f states of U are much changed by spin–orbit coupling and by correlation, which are left out, so their figures are only a rough guide.", "The shares of the highest filled and the lowest empty state are means over any states that are degenerate with them. Those within 0.3 eV can differ, since a flatter band nearby can outweigh that state.", "The rest of the states lies in shells that aren't named, such as most elements' outer s, or in no orbital, as between the atoms. Most metals' empty p shells aren't projected on, so their neighbours' counts and shares take in part of that weight.", "The empty d shell of Sr is projected on for the shares, and not for the counts.", "The d shells of Sr and U are wide enough to take in part of the neighbours' states, so their weight in the filled states can be too high.", "These states are calculated without spin–orbit coupling, which would split Hg 5d.", "The remaining notes are on the crystal's structure and ground state.", "A partly filled 5f shell has several states in r²SCAN, and a calculation can end in one that is up to 0.1 eV per atom above the lowest, with another gap and another ranking of the magnetic orders.", "The ground state's moments on uranium are the spins alone, without the orbital moments that spin–orbit coupling brings. The real moments on uranium, and their order, may be quite different, or they may vanish.", "r²SCAN puts the filled 5f levels of uranium too high and the empty ones too low, so the real gap may be much wider than r²SCAN's.", "The ground state leaves out spin–orbit coupling, which may narrow its gap.", "r²SCAN+rVV10 can choose the wrong magnetic order, or give one to a crystal that really has none."], "caution": "The crystal's structure or ground state is in some doubt; see the notes after the results.", "values": {"filled_shells": {"Hg 5d": {"electrons_per_atom": 9.9, "centre_eV": -7.54, "lower_mark_eV": -8.0, "upper_mark_eV": -6.1}, "U 6d": {"electrons_per_atom": 2.4, "centre_eV": null, "lower_mark_eV": null, "upper_mark_eV": -2.5}, "U 5f": {"electrons_per_atom": 2.9, "centre_eV": -1.15, "lower_mark_eV": -3.0, "upper_mark_eV": -0.3}, "S 3p": {"electrons_per_atom": 4.9, "centre_eV": -3.07, "lower_mark_eV": -4.9, "upper_mark_eV": -1.9}}, "shares_within_0.3_eV_of_the_valence_band_top_percent": {"U 5f": 80, "S 3p": 13, "U 6d": 3, "Sr 4d": 1, "the rest": 2}, "shares_within_0.3_eV_of_the_conduction_band_bottom_percent": {"U 5f": 81, "S 3p": 10, "Sr 4d": 3, "U 6d": 2, "the rest": 4}, "shares_of_the_highest_filled_state_percent": {"U 5f": 80, "S 3p": 18, "Sr 4d": 1, "the rest": 1}, "shares_of_the_lowest_empty_state_percent": {"U 5f": 83, "S 3p": 9, "Sr 4d": 3, "U 6d": 1, "the rest": 4}, "other_spins_edge_below_the_valence_band_top_eV": 1.09, "other_spins_edge_above_the_conduction_band_bottom_eV": 0.46, "top_and_bottom_have_opposite_spins": false}, "structure": {"cell": {"a": 4.08, "b": 17.399, "c": 12.463}, "sites": [["Sr", "4a", 0, 0.1097, 0], ["Sr", "4a", 0, 0.1266, 0.3749], ["Hg", "4a", 0, 0.463, 0.2341], ["U", "4a", 0, 0.208, 0.6722], ["S", "4a", 0, 0.0564, 0.6196], ["S", "4a", 0, 0.2861, 0.0268], ["S", "4a", 0, 0.3028, 0.3194], ["S", "4a", 0, 0.3597, 0.6825], ["S", "4a", 0, 0.4958, 0.9193]], "relaxed_in": "r²SCAN+rVV10", "starting_structure": "a calculated one from the Alexandria database"}, "ground_state": {"method": "r²SCAN+rVV10", "program": "our DFT code", "energy_above_hull_meV_per_atom": 25, "magnetic_order": "ferromagnetic", "kind_of_order_is_decided_in_this_method": false}, "notes_on_the_results": {"notes": ["Part of U 6d lies far down, among the s bands, which pull its lower mark down to −13.1 eV, and can pull its centre too, which comes out at −5.31 eV, so neither is given as a value.", "Energies are from the valence-band top, and states are counted down to −12 eV, or −17 for Hg 5d, U 6d and S 3p. A shell may have gaps between its marks, so its centre is a mean and needn't be a level. Weight in a distant band can pull a mark far out, and the centre too.", "The remaining notes are on the crystal's structure and ground state.", "The magnetic order is undecided, since the lowest states are too close to rank with confidence."]}, "run_times": {"this_property": ["Our DFT code, r²SCAN+rVV10 single point with density of states, 2 runs (18 atoms, 192 k-points, 980-point k-mesh for the density of states, spin-polarised): 11 to 13 min each on 16 vCPUs (Intel Xeon).", "Of these, the runs added for the analysis of the shells (methods run: r²SCAN+rVV10) used 2.9 vCPU-hours.", "Of these, the runs added for the analysis of the band edges (methods run: r²SCAN+rVV10) used 3.4 vCPU-hours.", "A calculation may also rest on runs that weren't added for it."]}}